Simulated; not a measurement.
{"formula": "La2MgMoO6", "space_group": "P-1", "property": "refractive index and optical absorption", "method": {"name": "r²SCAN+U by independent particles, moved to HSE06's gap, without excitons, local fields, phonons or spin–orbit coupling", "program": "dft", "known_error": "We have no test on magnets, and in our tests on 54 other crystals with direct gaps over 1.2 eV, it missed the refractive index measured below the gap by 3% on average."}, "notes": ["Those differ slightly, which adds to the error of any difference between the runs, and can by itself fail a check.", "In a magnet one shift for all transitions is crude, and those within an ion's own shell, which colour many such crystals, are missing. r²SCAN+U misplaces the f levels of La, so the transitions from or to them are unreliable.", "The onsets share the error of HSE06's gap. In our one test on a magnet of a 4d or 5d metal HSE06's gap was about 2 eV wider than the measured one, and in 44 magnetic insulators of 3d metals it missed by 0.7 eV on average.", "The remaining notes are on the crystal's structure and ground state.", "The gap in r²SCAN+U may be too narrow, but a U on Mo or W can also open a gap in a crystal that is really a metal.", "r²SCAN+U can choose the wrong magnetic order, or give one to a crystal that really has none."], "caution": "Some of these results are doubtful; see the notes after them.", "structure": {"cell": {"a": 5.607, "b": 5.604, "c": 5.598, "alpha": 90.17, "beta": 118.8, "gamma": 119.79}, "sites": [["La", "2i", 0.4898, 0.7377, 0.2357], ["Mg", "1a", 0, 0, 0], ["Mo", "1g", 0, 0.5, 0.5], ["O", "2i", 0.0138, 0.6993, 0.8088], ["O", "2i", 0.0888, 0.8392, 0.3488], ["O", "2i", 0.4966, 0.3063, 0.1987]], "relaxed_in": "r²SCAN+U (U = 2.7 eV on Mo)", "starting_structure": "a calculated one from the Alexandria database"}, "values": {"refractive_index_at_long_wavelengths": 2.2, "electronic_permittivity": 4.85, "refractive_index_at_589_nm": 2.28, "refractive_index_at_589_nm_by_polarisation": {"at 30° from a": 2.22, "at 22° from c": 2.29, "at 26° from b": 2.33}, "birefringence_at_long_wavelengths": 0.089, "birefringence_at_589_nm": 0.108, "abbe_number": null, "onset_of_direct_absorption_at_1_per_μm_eV": 3.46, "onset_above_band_gap_eV": 1.67, "onset_of_direct_absorption_at_10_per_μm_eV": 3.58, "direct_absorption_at_589_nm_per_μm": 0.91, "efficiency_of_an_ideal_solar_cell_0.5_μm_thick_by_direct_absorption_percent": 7.8}, "ground_state": {"method": "r²SCAN+U", "program": "dft", "energy_above_hull_meV_per_atom": 0, "magnetic_order": "antiferromagnetic"}, "notes_on_the_results": {"notes": ["Every transition is moved up by 0.24 eV, which makes the least direct gap 1.81 eV, as in HSE06. The band gap in HSE06 is 1.79 eV, and without phonons nothing is absorbed between the two.", "The transition across r²SCAN+U's least direct gap is forbidden or nearly so: its Kane energy 2|p|²/m is under 0.01 eV. The first transition at that point whose mean Kane energy is 1 eV or more lies 2.94 eV higher.", "Direct absorption that is under 1 per μm, but can still matter in a thick piece, begins at the least direct gap of 1.81 eV.", "Some polarisation reaches 1 per μm at 1.94 eV, but from 2.30 to 2.91 eV none does, and only at 3.48 eV do they all. The first polarisation lies at 15° from b and the last at 37° from b, 34° apart. In between, the strongest absorption falls back to 0.00 per μm, at 2.57 eV.", "Up to 9 eV, the mean ε₂, smoothed, has peaks of 0.16 at 2.1 eV, 0.81 at 3.6 eV, 2.0 at 4.2 eV and 5.2 at 6.1 eV.", "Light of 589 nm lies above the direct gap, so the index there is the real part of a complex one, which we haven't tested and which can change fast with the wavelength. The mean index rises by 0.0249 from 656 to 486 nm, for an Abbe number of 51.4, which doesn't count, since the crystal absorbs at or near those wavelengths.", "Sunlight (AM1.5G) offers 19.9 mA/cm² above the band gap of 1.79 eV, of which a film 500 nm thick on a mirror, with no reflection at its front, absorbs 5.8. With only the radiative loss of a perfect absorber with that gap, a film's efficiency would be 7.8%.", "A weaker band lies below the main absorption, and the onset at 1 per μm may be either's.", "HSE06 can hold up moments and open a false gap in a compound of a 4d or 5d metal that is really a metal, as many ruthenates and molybdates are.", "The remaining notes are on the crystal's structure and ground state.", "Learned potentials relaxed some other structures of this formula and put them higher, and DFT didn't calculate them, so one may still be lower."]}, "run_times": {"this_property": ["HSE06 single point with band energies (20 atoms, 36 k-points, bands at 6 k-points, spin-polarised): 1.8 min on 16 vCPUs (Intel Xeon).", "PBEsol+U single point, 2 runs (20 atoms, 12 k-points, spin-polarised): 7 to 8 s each on 4 vCPUs (AMD EPYC).", "PBEsol+U search for the lowest filling of the orbitals (20 atoms, 12 k-points, spin-polarised, light settings): 46 s on 4 vCPUs (AMD EPYC).", "HSE06 single point with band energies (20 atoms, 36 k-points, bands at 6 k-points, spin-polarised): 14 min on 16 vCPUs (Intel Xeon).", "r²SCAN+U single point with independent-particle optics, 2 runs (20 atoms, 196 k-points, spin-polarised): 88 s (1 k-point for the optics, 86 empty bands) and 11 min (115 empty bands) on 16 vCPUs (AMD EPYC).", "Together these used 7.6 vCPU-hours."]}}